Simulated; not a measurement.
{"series": "The ions of TiCl₂₋ₙBrₙ, in the gas", "what_changes": "the number of Cl ligands that Br replaces, n", "about": "These values are gathered from the members' own records, and the series may have further members that aren't given here. A pair of members is compared in the methods that have both. The methods disagree on it if two put it in opposite orders, each by more than any stated margin, and it's otherwise too close to tell if one is within that margin. Signs are counted likewise. A percentage is null where the mean size is within the margin. Agreement between methods doesn't show that they're right.", "quantities": [{"quantity": "the vertical ionisation energy, in eV", "methods_and_checks": ["Single points in PySCF, in a triple-zeta basis with diffuse functions (quadruple zeta for CCSD(T)), on ωB97X-D3(BJ) structures, with a shared spin–orbit shift and, unless the value is vertical, zero-point energy. A member may never have been made. The check that follows covers only the members that are marked as within it. On 24 measured vertical ionisation energies of transition metals' compounds (d⁰ and d¹⁰ halides and oxides, metallocenes and two carbonyls), ωB97M-V is off by a mean of 0.22 eV (2.3%), which passes the limit of 5% that was set beforehand, as do its trends."], "members": [{"member": "TiClBr", "note": "It's within the check.", "ωB97M-V": 8.44, "PBE0-D3(BJ)": 8.34, "r²SCAN-D4": 8.21, "B2GP-PLYP-D3(BJ)": 8.35, "CCSD(T)": 8.4}, {"member": "TiBr2", "note": "It's within the check.", "ωB97M-V": 8.42, "PBE0-D3(BJ)": 8.28, "r²SCAN-D4": 8.15, "B2GP-PLYP-D3(BJ)": 8.29, "CCSD(T)": 8.35}], "agreement": {"margin": 0.05, "all methods": {"on_each_member's_sign": {"agree": 2, "disagree": 0}, "on_each_pair's_order": {"agree": 0, "disagree": 0, "too_close_to_tell": 1}}, "PBE0-D3(BJ) against ωB97M-V": {"on_each_member's_sign": {"agree": 2, "disagree": 0}, "on_each_pair's_order": {"agree": 0, "disagree": 0, "too_close_to_tell": 1}, "mean_difference": -0.12, "mean_absolute_difference_as_percent_of_the_mean_size": 1.4, "mean_absolute_difference_in_changes_between_members_as_percent_of_their_mean_size": null}, "r²SCAN-D4 against ωB97M-V": {"on_each_member's_sign": {"agree": 2, "disagree": 0}, "on_each_pair's_order": {"agree": 0, "disagree": 0, "too_close_to_tell": 1}, "mean_difference": -0.25, "mean_absolute_difference_as_percent_of_the_mean_size": 3.0, "mean_absolute_difference_in_changes_between_members_as_percent_of_their_mean_size": null}, "B2GP-PLYP-D3(BJ) against ωB97M-V": {"on_each_member's_sign": {"agree": 2, "disagree": 0}, "on_each_pair's_order": {"agree": 0, "disagree": 0, "too_close_to_tell": 1}, "mean_difference": -0.11, "mean_absolute_difference_as_percent_of_the_mean_size": 1.3, "mean_absolute_difference_in_changes_between_members_as_percent_of_their_mean_size": null}, "CCSD(T) against ωB97M-V": {"on_each_member's_sign": {"agree": 2, "disagree": 0}, "on_each_pair's_order": {"agree": 0, "disagree": 0, "too_close_to_tell": 1}, "mean_difference": -0.055, "mean_absolute_difference_as_percent_of_the_mean_size": 0.7, "mean_absolute_difference_in_changes_between_members_as_percent_of_their_mean_size": null}}}, {"quantity": "the adiabatic ionisation energy, in eV", "methods_and_checks": ["Single points in PySCF, in a triple-zeta basis with diffuse functions (quadruple zeta for CCSD(T)), on ωB97X-D3(BJ) structures, with a shared spin–orbit shift and, unless the value is vertical, zero-point energy. A member may never have been made. Each ion has the lowest form that any start reached. Other isomers weren't searched for, and may lie lower. The check that follows covers only the members that are marked as within it. On 23 measured adiabatic ionisation energies of transition metals' compounds (small oxides, carbonyls, Cp compounds and three monofluorides), ωB97M-V is off by a mean of 0.22 eV (2.9%), which passes the limit of 5% that was set beforehand, as do its trends."], "members": [{"member": "TiClBr", "ωB97M-V": 8.12, "PBE0-D3(BJ)": 8.01, "r²SCAN-D4": 7.86, "B2GP-PLYP-D3(BJ)": 8.03, "CCSD(T)": 8.04}, {"member": "TiBr2", "ωB97M-V": 8.11, "PBE0-D3(BJ)": 7.97, "r²SCAN-D4": 7.81, "B2GP-PLYP-D3(BJ)": 7.97, "CCSD(T)": 8.0}], "agreement": {"margin": 0.05, "all methods": {"on_each_member's_sign": {"agree": 2, "disagree": 0}, "on_each_pair's_order": {"agree": 0, "disagree": 0, "too_close_to_tell": 1}}, "PBE0-D3(BJ) against ωB97M-V": {"on_each_member's_sign": {"agree": 2, "disagree": 0}, "on_each_pair's_order": {"agree": 0, "disagree": 0, "too_close_to_tell": 1}, "mean_difference": -0.125, "mean_absolute_difference_as_percent_of_the_mean_size": 1.5, "mean_absolute_difference_in_changes_between_members_as_percent_of_their_mean_size": null}, "r²SCAN-D4 against ωB97M-V": {"on_each_member's_sign": {"agree": 2, "disagree": 0}, "on_each_pair's_order": {"agree": 0, "disagree": 0, "too_close_to_tell": 1}, "mean_difference": -0.28, "mean_absolute_difference_as_percent_of_the_mean_size": 3.5, "mean_absolute_difference_in_changes_between_members_as_percent_of_their_mean_size": null}, "B2GP-PLYP-D3(BJ) against ωB97M-V": {"on_each_member's_sign": {"agree": 2, "disagree": 0}, "on_each_pair's_order": {"agree": 0, "disagree": 0, "too_close_to_tell": 1}, "mean_difference": -0.115, "mean_absolute_difference_as_percent_of_the_mean_size": 1.4, "mean_absolute_difference_in_changes_between_members_as_percent_of_their_mean_size": null}, "CCSD(T) against ωB97M-V": {"on_each_member's_sign": {"agree": 2, "disagree": 0}, "on_each_pair's_order": {"agree": 0, "disagree": 0, "too_close_to_tell": 1}, "mean_difference": -0.095, "mean_absolute_difference_as_percent_of_the_mean_size": 1.2, "mean_absolute_difference_in_changes_between_members_as_percent_of_their_mean_size": null}}}, {"quantity": "the adiabatic electron affinity, in eV", "methods_and_checks": ["Single points in PySCF, in a triple-zeta basis with diffuse functions (quadruple zeta for CCSD(T)), on ωB97X-D3(BJ) structures, with a shared spin–orbit shift and, unless the value is vertical, zero-point energy. A member may never have been made. Each ion has the lowest form that any start reached. Other isomers weren't searched for, and may lie lower. The check that follows covers only the members that are marked as within it. On 36 measured adiabatic electron affinities of transition metals' compounds (mostly oxides and carbonyls, with only two halides), ωB97M-V is off by a mean of 0.20 eV (9.8%), which passes the limit of 12% that was set beforehand, as do its trends."], "members": [{"member": "TiClBr", "note": "The methods disagree on the spin of TiClBr⁻: in CCSD(T) the doublet, at the neutral's structure, is 0.15 eV below the relaxed quartet that is given, in electronic energy. The methods disagree on the spin of TiClBr⁻: the doublet is lower in ωB97M-V, by up to 0.13 eV. The relaxed TiClBr⁻ is taken as the quartet in every method. In ωB97M-V the relaxed TiClBr⁻ is 0.10 eV higher than at the neutral's structure, so it isn't that method's lowest form. Its own record has more doubts.", "ωB97M-V": 1.32, "PBE0-D3(BJ)": 1.42, "r²SCAN-D4": 1.45, "B2GP-PLYP-D3(BJ)": 1.27}, {"member": "TiBr2", "note": "The methods disagree on the spin of TiBr2⁻: in CCSD(T) the doublet, at the neutral's structure, is 0.09 eV below the relaxed quartet that is given, in electronic energy. The methods disagree on the spin of TiBr2⁻: the doublet is lower in ωB97M-V, by up to 0.08 eV. The relaxed TiBr2⁻ is taken as the quartet in every method.", "ωB97M-V": 1.41, "PBE0-D3(BJ)": 1.49, "r²SCAN-D4": 1.53, "B2GP-PLYP-D3(BJ)": 1.35, "CCSD(T)": 1.31}]}, {"quantity": "the peak of the total cross section for ionisation by electrons, in Å²", "methods_and_checks": ["The binary-encounter-Bethe (BEB) model, on PySCF's Hartree–Fock orbitals with its threshold moved to DFT's ionisation energy, or on G₀W₀'s levels from ωB97X-D3(BJ). Both have core potentials beyond Ne. On 1 measured peak cross section of a transition metal's compound, BEB on Hartree–Fock's levels is off by 0.30 Å² (2.0%), but that is too few to judge."], "members": [{"member": "TiClBr", "BEB on Hartree–Fock's levels": 10.7, "BEB on G₀W₀'s levels": 11.8}, {"member": "TiBr2", "BEB on Hartree–Fock's levels": 11.6, "BEB on G₀W₀'s levels": 12.7}], "agreement": {"BEB on G₀W₀'s levels against BEB on Hartree–Fock's levels": {"on_each_member's_sign": {"agree": 2, "disagree": 0}, "on_each_pair's_order": {"agree": 1, "disagree": 0}, "mean_difference": 1.1, "mean_absolute_difference_as_percent_of_the_mean_size": 9.9, "mean_absolute_difference_in_changes_between_members_as_percent_of_their_mean_size": 0.0}}}, {"quantity": "the mean static electronic polarisability, in Å³", "methods_and_checks": ["ωB97M-V without its VV10 term, in PySCF, with all electrons in x2c-TZVPPall and diffuse functions. The polarisability is the electronic part alone, from the dipole in small static fields. The check that follows covers only the members that are marked as within it. On 16 measured polarisabilities (of hydrides, halides, three metallocenes and OsO4), ωB97M-V is off by a mean of 0.31 Å³ (3.6%), which passes the limit of 6% that was set beforehand, as do its trends."], "members": [{"member": "TiClBr", "ωB97M-V": 10.8}, {"member": "TiBr2", "ωB97M-V": 12.0}]}]}